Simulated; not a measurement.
{"formula": "K2Hg3Ge2S8", "space_group": "C2", "property": "piezoelectric response", "method": {"name": "r²SCAN+rVV10, from the Berry phases and stresses of strained cells, the Born charges and the vibrations at Γ, at 0 K, with the response to a field in r²SCAN", "program": "dft", "known_error": "In our tests of r²SCAN on three crystals like wurtzite, d₃₃ was 2 to 20% from the measured one, and a soft crystal's coefficients, or those whose electrons' and atoms' parts largely cancel, can be much further off."}, "notes": ["The coefficients are the independent ones of one domain, in Voigt's notation, with x along a and y in the plane of a and b. e is for a held strain, and d for a free crystal. Both change sign in the inverted crystal.", "The values leave out spin–orbit coupling.", "The remaining notes are on the crystal's structure and ground state.", "The gap in r²SCAN+rVV10 is typically 20 to 30% too narrow, by our tests."], "structure": {"cell": {"a": 9.722, "b": 8.187, "c": 9.668, "beta": 93.86}, "sites": [["K", "4c", 0.2244, 0, 0.737], ["Hg", "2a", 0, 0.324, 0], ["Hg", "2a", 0, 0.8099, 0], ["Hg", "2b", 0, 0.6384, 0.5], ["Ge", "4c", 0.235, 0.4973, 0.7664], ["S", "4c", 0.0411, 0.3506, 0.7548], ["S", "4c", 0.0761, 0.8428, 0.2424], ["S", "4c", 0.2374, 0.6429, 0.5698], ["S", "4c", 0.2503, 0.1453, 0.0466]], "relaxed_in": "r²SCAN+rVV10", "starting_structure": "a measured one from the Crystallography Open Database"}, "values": {"largest_longitudinal_e_C_per_m2": 0.13, "largest_longitudinal_d_pC_per_N": 4.7, "largest_shear_d_pC_per_N": 9.0, "size_of_hydrostatic_d_pC_per_N": 1.3, "largest_longitudinal_g_mV_m_per_N": 58.3, "largest_thickness_coupling_k2_percent": 0.5, "largest_shear_thickness_coupling_k2_percent": 1.3, "largest_clamped_film_e31f_C_per_m2": 0.1, "largest_harvesting_figure_GPa": 0.12, "e_C_per_m2": {"e14": 0.07, "e16": -0.04, "e21": -0.03, "e22": 0.05, "e23": 0.08, "e25": 0.03, "e34": 0.1, "e36": 0.03}, "d_pC_per_N": {"d14": 5.6, "d16": -3.2, "d21": -2.6, "d22": 2.5, "d23": 1.4, "d25": 2.1, "d34": 7.7, "d36": 2.4}, "elastic_constants_GPa": {"C11": 43.6, "C12": 20.0, "C13": 18.0, "C22": 30.4, "C23": 16.1, "C33": 53.2, "C44": 12.5, "C55": 12.5, "C66": 13.1, "C15": 2.9, "C25": 2.1, "C35": 5.3, "C46": 0.1}}, "ground_state": {"method": "r²SCAN+rVV10", "program": "dft", "energy_above_hull_meV_per_atom": 0, "magnetic_order": "none"}, "notes_on_the_results": {"notes": ["The longitudinal e is largest in size along (x, y, z) = (0.23, 0.63, 0.74), at +0.13 C/m². Of that, −0.18 comes from the electrons with the atoms held, and +0.31 from the atoms' shifts.", "A plate's most nearly longitudinal thickness vibration has a coupling k² of up to 0.5%, with the plate's normal along (x, y, z) = (0.17, 0.73, 0.66). Along it, the static permittivity with the cell held is 8.9, and the stiffness against stretching is 42 GPa. A shear thickness vibration's k² is up to 1.3%, with the normal along (x, y, z) = (0.28, 0.00, 0.96). Its motion is along (x, y, z) = (0.00, 1.00, 0.00), with an e of 0.11 C/m² in size and a stiffness at zero field of 12.6 GPa. The static permittivity along that normal is 8.9.", "In a film that its substrate holds in the plane, the transverse coefficient e₃₁,f, which is the charge on its faces for a stretch in the plane, is up to 0.10 C/m² in size, with the film's normal along (x, y, z) = (0.87, 0.06, 0.49). With that normal, e₃₁,f is −0.10 C/m² for a stretch along (x, y, z) = (0.31, 0.70, −0.64), against +0.10 for one across that. Of the −0.10, +0.19 comes from the electrons with the atoms held, and −0.29 from the atoms' shifts. The harvesting figure e₃₁,f²/ε is up to 0.12 GPa, with the normal along (x, y, z) = (0.82, 0.13, 0.55), where the film's relative permittivity is 10.6.", "In size, the largest longitudinal d is 4.7 pC/N, along (x, y, z) = (0.22, 0.66, 0.72). The largest voltage coefficient g of a plate with electrodes on its faces, which is d over the free crystal's permittivity, both along its normal, is 58.3 mV m/N, along (x, y, z) = (0.20, 0.66, 0.72). The largest shear coefficient of any cut is 9.0 pC/N in size, with the field along (x, y, z) = (0.31, 0.00, 0.95), and the shear in a plane that contains the field. The hydrostatic coefficient, which is the polarisation that an equal pressure on all sides gives, is 1.3 pC/N in size. For a field along the polar axis, in whichever sense gives the larger result, the least of the three principal strain coefficients is −2.5 pC/N."]}, "run_times": {"this_property": ["r²SCAN+rVV10 finite-difference Γ-point phonons with their ground state (15 atoms, 48 k-points): 4.0 min on 16 vCPUs (AMD EPYC).", "r²SCAN DFPT permittivity and Born charges with their ground state (15 atoms, 48 k-points, further k-points of its own for the field's response): 45 s on 16 vCPUs (AMD EPYC).", "r²SCAN+rVV10 single point with Berry-phase polarisation, 5 runs (15 atoms, 48 k-points): 19 to 20 s each on 4 vCPUs (AMD EPYC), summing to 99 s.", "r²SCAN+rVV10 single point with Berry-phase polarisation, 4 runs (15 atoms, 48 k-points): 11 to 15 s each on 16 vCPUs (AMD EPYC), summing to 50 s.", "Together these used 96 vCPU-minutes."]}}